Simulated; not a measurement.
{"formula": "Pt2AgAu", "space_group": "C2/m", "property": "Bader charges", "method": {"name": "r²SCAN, with Bader's analysis of the density", "program": "our DFT code", "known_error": "In our tests on over 100 crystals, our DFT code's and VASP's mean charges of an element differed by 0.01 e in the median, and by about 0.3 e at most, in perchlorates, where our DFT code's match a calculation with all the electrons."}, "notes": ["A Bader charge is not an oxidation state: in a salt it's usually smaller, and in an alloy it also counts how the atoms share the space.", "Our own script averages the atoms' charges, and gives any maximum of the density on a bond between two like atoms of a non-metal or metalloid to those atoms.", "Electrons between the atoms, as in an electride, count as an atom's unless the density has a maximum there.", "The values leave out spin–orbit coupling."], "caution": "The crystal's structure or ground state is in some doubt; see the notes after the results.", "values": {"mean_charges_e": {"Pt": -0.13, "Ag": 0.31, "Au": -0.04}, "mean_basin_volumes_Å3": {"Pt": 17.1, "Ag": 14.4, "Au": 16.9}}, "structure": {"cell": {"a": 5.554, "b": 9.75, "c": 2.775, "beta": 119.56}, "sites": [["Pt", "4e", 0.25, 0.25, 0], ["Ag", "2c", 0, 0, 0.5], ["Au", "2d", 0, 0.5, 0.5]], "relaxed_in": "r²SCAN", "starting_structure": "a calculated one from the Alexandria database"}, "ground_state": {"method": "r²SCAN", "program": "our DFT code", "energy_above_hull_meV_per_atom": 28, "magnetic_order": "none"}, "notes_on_the_results": {"notes": ["The remaining notes are on the crystal's structure and ground state.", "Another structure of this formula, one from our own calculations in space group P2/m, lies 28 meV per atom below the crystal."]}, "run_times": {"this_property": ["Our DFT code, r²SCAN single point with Bader charges (4 atoms, 3,456 k-points): 8 s on 16 vCPUs (AMD EPYC)."]}}